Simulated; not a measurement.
{"formula": "Sc3MoO6", "space_group": "R-3", "property": "dielectric response", "method": {"name": "r²SCAN+U (U = 2.7 eV on Mo) finite displacements for the vibrations and the Born charges, by forces and Berry phases, and HSE06 perturbation theory for the electronic permittivity, at 0 K, in its magnetic order and averaged over that order's domains", "program": "our DFT code", "known_error": "In our tests of this method on magnetic insulators in which HSE06 gave a value, most of them with a U, the electronic permittivity was typically 5% from the measured one (12 crystals, whose mean errors reached 10%), and the static one typically 7% (15, many measured at room temperature, whose mean errors reached 21%), but no tested crystal had a moment on a 4d or 5d metal."}, "notes": ["Perturbation theory here doesn't take r²SCAN with spin, so the electronic permittivity is HSE06's, on the same structure.", "The indices and the reflectance, at normal incidence, hold well below the gap and above the vibrations, and the polarisability is by Clausius and Mossotti's relation. A single permittivity is a mean over directions, and the single index and the reflectance follow from the mean electronic permittivity. The principal indices are listed lowest first, and the birefringence is their spread.", "Tensors have x along a and y in the plane of a and b, and a Born tensor is that of the atom at its site's listed position, with a row for each direction of the field. An element's sites are numbered in the structure's order.", "The listed frequencies are harmonic, at Γ and transverse, with each degenerate set given once. Stability away from Γ wasn't calculated.", "The remaining notes are on the crystal's structure and ground state.", "In r²SCAN+U, our DFT code puts Mo₂O₃, of which our lists have no measured sample, 0.2 eV per Mo below a mixture of Mo and MoO₂, with the metal at its fitted energy. VASP, whose U acts on other orbitals, puts it 0.1 eV above. So the energy of a reaction in which trivalent Mo changes its valence is unsure by a few tenths of an eV per Mo, which can bear on the energy above the hull.", "The gap in r²SCAN+U may be too narrow, but a U on Mo or W can also open a gap in a crystal that is really a metal.", "r²SCAN+U can choose the wrong magnetic order, or give one to a crystal that really has none."], "values": {"static_permittivity": 13.4, "electronic_permittivity": 4.36, "ionic_permittivity": 9.05, "refractive_index": 2.09, "principal_refractive_indices": [2.084, 2.084, 2.095], "birefringence": 0.011, "reflectance_below_the_gap": 0.124, "electronic_polarisability_Å3_per_formula_unit": 15.2, "static_permittivity_tensor": [[13.9, 0, 0], [0, 13.9, 0], [0, 0, 12.4]], "electronic_permittivity_tensor": [[4.34, 0, 0], [0, 4.34, 0], [0, 0, 4.39]], "born_charges_e": [{"site": "Sc", "mean": 3.81, "tensor": [[4.03, 0.02, 0.1], [0.05, 3.64, 0.01], [-0.02, -0.09, 3.76]]}, {"site": "Mo1", "mean": 2.92, "tensor": [[2.39, 0.02, 0], [-0.02, 2.39, 0], [0, 0, 3.98]]}, {"site": "Mo2", "mean": 3.0, "tensor": [[3.4, 0.14, 0], [-0.14, 3.4, 0], [0, 0, 2.2]]}, {"site": "O1", "mean": -2.41, "tensor": [[-1.99, 0.1, -0.08], [0.14, -2.31, 0.47], [0.06, 0.45, -2.93]]}, {"site": "O2", "mean": -2.39, "tensor": [[-2.48, 0.13, -0.21], [0.11, -2.82, 0.41], [-0.21, 0.44, -1.86]]}], "infrared_active_frequencies_cm-1": [140, 143, 189, 211, 234, 261, 290, 324, 327, 349, 372, 383, 394, 417, 445, 461, 513, 515, 579, 617], "permittivity_that_each_adds": [0.02, 0.01, 0.16, 0.04, 0.26, 0.73, 0.96, 0.68, 0.01, 0.04, 1.21, 0.14, 1.08, 1.52, 0.63, 0.87, 0.11, 0.37, 0.11, 0.1], "other_optical_frequencies_cm-1": [208, 231, 249, 261, 301, 309, 327, 353, 368, 383, 412, 412, 451, 501, 570, 636, 639, 683], "highest_polar_longitudinal_frequency_cm-1": 724}, "structure": {"cell": {"a": 8.915, "c": 10.51}, "sites": [["Sc", "18f", 0.0404, 0.2658, 0.2083], ["Mo", "3a", 0, 0, 0], ["Mo", "3b", 0, 0, 0.5], ["O", "18f", 0.0213, 0.218, 0.4005], ["O", "18f", 0.0273, 0.1875, 0.8674]], "relaxed_in": "r²SCAN+U (U = 2.7 eV on Mo)", "starting_structure": "a calculated one from the Alexandria database"}, "ground_state": {"method": "r²SCAN+U", "program": "our DFT code", "energy_above_hull_meV_per_atom": 18, "magnetic_order": "antiferromagnetic"}, "notes_on_the_results": {"notes": ["Of the 9.05 that the ions add to the mean permittivity, 1.52 comes from the vibration at 417 cm⁻¹ (kinetic energy 73% O, 15% Sc and 13% Mo), 1.21 from that at 372 cm⁻¹ (61% O and 32% Sc) and 1.08 from that at 394 cm⁻¹ (54% O and 45% Sc). The lowest vibration that adds 0.1 or more is at 189 cm⁻¹ (44% Sc, 40% Mo and 16% O), and adds 0.16. The polar vibrations' mean frequency, weighted by what each adds and taken over inverse squares, is 349 cm⁻¹.", "The lowest optical vibration's kinetic energy is 42% Mo, 32% Sc and 26% O, and the highest one's 98% O.", "The structure's symmetry forbids piezoelectricity.", "For comparison, the crystal was relaxed again and calculated wholly in PBEsol, with a U of 4.38 eV on Mo. Its volume there is 1.3% smaller. That gives a mean electronic permittivity of 4.91 and a static one of 14.1, with the lowest vibration at 139 cm⁻¹. That relaxation, and any run in PBEsol with phonons or Berry phases, count in this record's times, but not in its values."]}, "run_times": {"this_property": ["Our DFT code, r²SCAN+U finite-difference Γ-point phonons with their ground state (40 atoms, 3×3×3 k-mesh, spin-polarised): 65 min on 16 vCPUs (AMD EPYC).", "Our DFT code, r²SCAN+U single point with Berry-phase polarisation, 41 runs (40 atoms, 3×3×3 k-mesh, spin-polarised): 85 s to 4.3 min each on 16 vCPUs (AMD EPYC), summing to 2.1 h.", "Our DFT code, HSE06 single point (40 atoms, 9 k-points, spin-polarised): 70 s on 16 vCPUs (AMD EPYC).", "Our DFT code, HSE06 DFPT permittivity and Born charges with their ground state (40 atoms, 9 k-points, spin-polarised): 15 min on 32 vCPUs (AMD EPYC).", "Our DFT code, PBEsol+U single point (40 atoms, 3×3×3 k-mesh, spin-polarised): 39 s on 4 vCPUs (AMD EPYC).", "Our DFT code, PBEsol+U single point (40 atoms, 98 k-points, spin-polarised): 30 s on 16 vCPUs (AMD EPYC).", "Our DFT code, PBEsol+U relaxation (40 atoms, 3×3×3 k-mesh, spin-polarised, 5 steps): 21 s on 16 vCPUs (AMD EPYC).", "Our DFT code, PBEsol+U single point with band energies, 2 runs (40 atoms, 98 k-points, spin-polarised): 47 s (bands at 21 k-points) and 69 s (bands at 43 k-points) on 16 vCPUs (AMD EPYC).", "Our DFT code, PBEsol+U DFPT Γ-point phonons, permittivity and Born charges with their ground state (40 atoms, 50 k-points, 144-point k-mesh for the field's response in a reduced basis, spin-polarised): 2.1 h on 32 vCPUs (Intel Xeon).", "Together these used 127 vCPU-hours."]}}